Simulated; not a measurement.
{"formula": "RhSe2", "space_group": "Pa-3", "property": "formation and cohesive energy", "units": {"formation energy": "eV per atom", "cohesive energy": "eV per atom"}, "notes": ["These energies are for 0 K, without zero-point motion, and without spin–orbit coupling unless their method names it.", "The starting structure is a calculated one from the Materials Project, with 12 atoms in the primitive cell.", "Each ground state has the lowest of a few collinear magnetic orders, which needn't be the real crystal's.", "A method without structure_from relaxed the crystal itself. Its time sums all of its runs on this crystal, with any search of magnetic orders. A method with structure_from starts from that ground state, whose runs its time leaves out, and so does one with relaxed_again_from, which then relaxes the crystal by its own method. Runs on elements and free atoms, which many crystals share, are mostly left out too. Machines differ, so like runs' times can differ severalfold. K-points are counted before symmetry."], "calculated": {"the local density approximation": [{"method": "LDA", "program": "our DFT code", "notes": ["Its PAW files were made for PBE, and in tests two programs' LDA formation energies typically differed by 0.01 eV per atom, and by 0.02 in oxides."], "values": {"formation energy": -0.477}, "magnetic_order": "none", "vCPU_hours": 0.43, "longest_run": "Our DFT code, LDA single point (24 atoms, 128 k-points, spin-polarised, light settings): 39 s on 16 vCPUs (AMD EPYC)"}], "GGAs": [{"method": "AM05", "program": "VASP 6.6.1", "values": {"formation energy": -0.434}, "magnetic_order": "none"}, {"method": "BLYP", "program": "our DFT code", "values": {"formation energy": -0.302}, "magnetic_order": "none", "vCPU_hours": 0.25, "longest_run": "Our DFT code, BLYP single point (24 atoms, 64 k-points, spin-polarised, light settings): 36 s on 4 vCPUs (AMD EPYC)"}, {"method": "PBE", "program": "VASP 6.6.1", "values": {"formation energy": -0.397}, "magnetic_order": "none"}, {"method": "PBE", "program": "our DFT code", "values": {"formation energy": -0.396}, "magnetic_order": "none", "vCPU_hours": 0.21, "longest_run": "Our DFT code, PBE single point (24 atoms, 64 k-points, spin-polarised, light settings): 32 s on 4 vCPUs (AMD EPYC)"}, {"method": "PBEsol", "program": "our DFT code", "values": {"formation energy": -0.46}, "magnetic_order": "none", "vCPU_hours": 0.43, "longest_run": "Our DFT code, PBEsol single point (24 atoms, 128 k-points, spin-polarised, light settings): 26 s on 16 vCPUs (AMD EPYC)"}, {"method": "PBEsol", "program": "VASP 6.6.1", "values": {"formation energy": -0.459}, "magnetic_order": "none"}, {"method": "revPBE", "program": "our DFT code", "values": {"formation energy": -0.311}, "magnetic_order": "none", "vCPU_hours": 0.24, "longest_run": "Our DFT code, revPBE single point (24 atoms, 64 k-points, spin-polarised, light settings): 51 s on 4 vCPUs (AMD EPYC)"}, {"method": "RPBE", "program": "our DFT code", "values": {"formation energy": -0.285}, "magnetic_order": "none", "vCPU_hours": 0.23, "longest_run": "Our DFT code, RPBE single point (24 atoms, 64 k-points, spin-polarised, light settings): 52 s on 4 vCPUs (AMD EPYC)"}], "GGAs with dispersion forces": [{"method": "BEEF-vdW", "program": "VASP 6.6.1", "values": {"formation energy": -0.35}, "magnetic_order": "none"}, {"method": "optB86b-vdW", "program": "VASP 6.6.1", "values": {"formation energy": -0.416}, "magnetic_order": "none"}, {"method": "optB88-vdW", "program": "VASP 6.6.1", "values": {"formation energy": -0.404}, "magnetic_order": "none"}, {"method": "PBE+D3", "program": "our DFT code", "values": {"formation energy": -0.446}, "magnetic_order": "none", "vCPU_hours": 0.23, "longest_run": "Our DFT code, PBE+D3 single point (24 atoms, 64 k-points, spin-polarised, light settings): 31 s on 4 vCPUs (AMD EPYC)"}, {"method": "rev-vdW-DF2", "program": "VASP 6.6.1", "values": {"formation energy": -0.42}, "magnetic_order": "none"}, {"method": "revPBE+D3", "program": "our DFT code", "values": {"formation energy": -0.462}, "magnetic_order": "none", "vCPU_hours": 0.45, "longest_run": "Our DFT code, revPBE+D3 single point (24 atoms, 128 k-points, spin-polarised, light settings): 42 s on 16 vCPUs (AMD EPYC)"}, {"method": "rVV10", "program": "VASP 6.6.1", "values": {"formation energy": -0.364}, "magnetic_order": "none"}, {"method": "vdW-DF-cx", "program": "VASP 6.6.1", "values": {"formation energy": -0.431}, "magnetic_order": "none"}, {"method": "vdW-DF2", "program": "VASP 6.6.1", "values": {"formation energy": -0.328}, "magnetic_order": "none"}, {"method": "vdW-DF3-opt2", "program": "VASP 6.6.1", "values": {"formation energy": -0.428}, "magnetic_order": "none"}], "meta-GGAs": [{"method": "LAK", "program": "VASP 6.6.1", "values": {"formation energy": -0.395}, "magnetic_order": "none"}, {"method": "MS2", "program": "VASP 6.6.1", "values": {"formation energy": -0.422}, "magnetic_order": "none"}, {"method": "OFR2", "program": "VASP 6.6.1", "notes": ["In our tests this functional took one or more elements, which it isn't run on, to energies that seem too low by over 0.1 eV per atom. A compound could do the same."], "values": {"formation energy": -0.462}, "magnetic_order": "none"}, {"method": "revTPSS", "program": "VASP 6.6.1", "notes": ["In our tests this functional took one or more elements, which it isn't run on, to energies that seem too low by over 0.1 eV per atom. A compound could do the same."], "values": {"formation energy": -0.369}, "magnetic_order": "none"}, {"method": "r²SCAN", "program": "our DFT code", "values": {"formation energy": -0.455, "cohesive energy": 3.95}, "magnetic_order": "none", "vCPU_hours": 0.35, "longest_run": "Our DFT code, r²SCAN single point (24 atoms, 64 k-points, spin-polarised, light settings): 20 s on 16 vCPUs (AMD EPYC)"}, {"method": "r²SCAN", "program": "VASP 6.6.1", "values": {"formation energy": -0.459, "cohesive energy": 3.95}, "magnetic_order": "none"}, {"method": "r²SCAN", "program": "ABINIT 10.8.3", "values": {"formation energy": -0.452}, "magnetic_order": "none"}, {"method": "r²SCAN+D3", "program": "our DFT code", "values": {"formation energy": -0.481}, "magnetic_order": "none", "vCPU_hours": 0.41, "longest_run": "Our DFT code, r²SCAN+D3 single point (24 atoms, 64 k-points, spin-polarised, light settings): 20 s on 16 vCPUs (AMD EPYC)"}, {"method": "r²SCAN+D4", "program": "our DFT code", "values": {"formation energy": -0.473}, "magnetic_order": "none", "vCPU_hours": 0.46, "longest_run": "Our DFT code, r²SCAN+D4 single point (24 atoms, 64 k-points, spin-polarised, light settings): 29 s on 16 vCPUs (Intel Xeon)"}, {"method": "r²SCAN+rVV10", "program": "our DFT code", "values": {"formation energy": -0.477, "cohesive energy": 4.22}, "magnetic_order": "none", "vCPU_hours": 0.4, "longest_run": "Our DFT code, r²SCAN+rVV10 single point (24 atoms, 64 k-points, spin-polarised, light settings): 24 s on 16 vCPUs (Intel Xeon)"}, {"method": "r²SCAN-L", "program": "VASP 6.6.1", "notes": ["In our tests this functional took one or more elements, which it isn't run on, to energies that seem too low by over 0.1 eV per atom. A compound could do the same."], "values": {"formation energy": -0.421}, "magnetic_order": "none"}, {"method": "SCAN", "program": "VASP 6.6.1", "values": {"formation energy": -0.44}, "magnetic_order": "none"}], "hybrid functionals": [{"method": "B3LYP", "program": "our DFT code", "values": {"formation energy": -0.4}, "magnetic_order": "ferromagnetic", "vCPU_hours": 9.0, "longest_run": "Our DFT code, B3LYP relaxation (12 atoms, 54 k-points, spin-polarised, 5 steps): 11 min on 16 vCPUs (Intel Xeon)"}, {"method": "HSE06", "program": "our DFT code", "values": {"formation energy": -0.518}, "magnetic_order": "ferromagnetic", "vCPU_hours": 10, "longest_run": "Our DFT code, HSE06 single point (12 atoms, 54 k-points, spin-polarised): 12 min on 16 vCPUs (Intel Xeon)"}, {"method": "HSE06+D3", "program": "our DFT code", "values": {"formation energy": -0.579}, "magnetic_order": "ferromagnetic", "vCPU_hours": 4.6, "longest_run": "Our DFT code, HSE06+D3 relaxation (12 atoms, 54 k-points, spin-polarised, 5 steps): 3.3 min on 16 vCPUs (AMD EPYC)"}, {"method": "HSEsol", "program": "our DFT code", "values": {"formation energy": -0.571}, "magnetic_order": "none", "vCPU_hours": 7.7, "longest_run": "Our DFT code, HSEsol relaxation (12 atoms, 54 k-points, spin-polarised, 5 steps): 5.7 min on 16 vCPUs (Intel Xeon)"}, {"method": "PBE0", "program": "our DFT code", "values": {"formation energy": -0.516}, "magnetic_order": "ferromagnetic", "vCPU_hours": 8.8, "longest_run": "Our DFT code, PBE0 relaxation (12 atoms, 54 k-points, spin-polarised, 4 steps): 9.8 min on 16 vCPUs (Intel Xeon)"}, {"method": "r²SCAN0", "program": "our DFT code", "values": {"formation energy": -0.596}, "magnetic_order": "ferromagnetic", "vCPU_hours": 9.0, "longest_run": "Our DFT code, r²SCAN0 relaxation (12 atoms, 54 k-points, spin-polarised, 6 steps): 8.7 min on 16 vCPUs (Intel Xeon)"}, {"method": "r²SCANh", "program": "our DFT code", "values": {"formation energy": -0.492}, "magnetic_order": "ferromagnetic", "vCPU_hours": 7.7, "longest_run": "Our DFT code, r²SCANh relaxation (12 atoms, 54 k-points, spin-polarised, 5 steps): 4.5 min on 16 vCPUs (AMD EPYC)"}]}, "without_a_value": [{"methods": ["HSE06 in VASP"], "why": "It gave no result. The cell is over our size limit for HSE06 in VASP, which counts its volume, electrons and k-points."}]}